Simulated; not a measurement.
{"material": "Hf0.5Zr0.5O2 with Ce on 6.25% of the cation sites, as a (001) film at 0% biaxial strain", "wanted": "its permittivity, stiffness and piezoelectric constants", "series": ["Hf0.5Zr0.5O2 with 2 X on cation sites, in a cell of 32 formula units, as a (001) film at 0% strain: the element X changes", "Fluorite oxides with 2 Ce on cation sites, in a cell of 32 formula units, as a (001) film at 0% strain: the host changes", "Hf0.5Zr0.5O2 with n Ce on cation sites, in a cell of 32 formula units, as a (001) film at 0% strain: the number n changes", "Hf0.5Zr0.5O2 with 2 Ce on cation sites, in a cell of 32 formula units, as a (001) film: the strain changes"], "method": "Plane-wave PAW DFT in our DFT code, at 0 K, in a neutral periodic cell of 32 formula units, Hf15Zr15Ce2O64, with a smooth cutoff centred at 570 eV (510 in HSE06). Structures were searched with the learned potential PET-MAD, and relaxed on the forces of r²SCAN+rVV10. The cations are in one fixed quasi-random arrangement. The search for the tetragonal phase leans against forms in which Hf and Zr lose their eighth bond, so such a form can lie lower. The film is a bulk cell with no surfaces, whose plane is held at this strain from the same composition's stress-free polar phase (positive is tensile). It can stretch and shear out of that plane. The other phases are clamped to that plane, each in the lowest of the orientations that fit it best. One that wasn't found may last in an orientation that fits less well. Values in r²SCAN, PBEsol and LDA are each relaxed again in that functional, on its own lattice. Gaps are between the last filled and the first empty level on four k-points that include Γ, after a search for lower electronic states, and HSE06's are on the r²SCAN+rVV10 structures. Optical permittivities and Born charges are by perturbation theory, on k-points that our DFT code refines. The ions' harmonic response, the stiffness and the Berry phases are by finite differences on the k-point (¼, ¼, ¼).", "definitions": "Permittivities are relative and at fixed strain, stiffnesses are at fixed field, and piezoelectric constants are the proper ones. All are those of one domain, with no part from moving walls, hopping defects or a change of phase. Axes 1, 2 and 3 are x, y and z, which lie along or near each cell's a, b and c. In the polar phase a is the long axis, and c points along the polarisation as counted from the fluorite structure. The tetragonal phase has a cell like the fluorite's, and its fourfold axis is that of its largest shift, which is usually a. d33f is along the normal of the film, with the plane across it clamped. A mean is a third of the trace. Stiffnesses are the slopes of the stress in the strained state, and C13 is that of σ3. The effective polar frequency is that at which one vibration with all the Born charges' strength would give the ions' part of the permittivity. The shifts are means along axis 3, for a field or a strain along it, and linearity is tested only there. Coordinations are Hoppe's effective ones.", "known_errors": ["Mean errors of r²SCAN+rVV10 against measurements at room temperature, with marks that were set beforehand: monoclinic and polar fluorites' static permittivity, 17% on 4 values (mark 25%); bulk yttria-stabilised zirconia's static permittivity, 21% on 4 values (mark 20%) and 44% on 1 change with doping, which misses; doped tetragonal and cubic films' static permittivity, 41% on 6 values (mark 25%), which misses; yttria-stabilised zirconia's optical permittivity, 9% on 1 value (mark 10%).", "For HfO2 and its alloys alone, the sizes were off by these amounts: static permittivity −31 to +145% (8 values).", "For ZrO2 and its alloys alone, the sizes were off by these amounts: static permittivity −11 to +27% (6 values); optical permittivity +9% (1 value).", "Laboratories differ by up to about half on these permittivities. Stiffnesses, piezoelectric constants, strained films and uncompensated vacancies weren't checked against measurements.", "Against denser k-meshes, in one or two doped cells, the semilocal permittivities, stiffnesses and e33 moved by 0.2% at most, and the shears' e by under 2%, but the one k-point splits tetragonal HfO2's two equal principal values by up to 6%.", "In 16 polar cells VASP, along our DFT code's patterns of shifts, differed on average by 2.9% in the ions' part of ε33, 3.7% in e33 and 0.6% in C33.", "In 3 doped hafnias, the standard deviation between two or three quasi-random arrangements was 0 to 2% in the monoclinic phase's mean static permittivity, 1 to 5% in the polar one's, 18 to 39% in the tetragonal one's and 7 to 43% in e33.", "In 5 doped zirconias, the standard deviation between two or three quasi-random arrangements was 0 to 1% in the monoclinic phase's mean static permittivity, 1 to 10% in the polar one's, 2 to 7% in the tetragonal one's and 3 to 32% in e33."], "phases": {"polar orthorhombic (Pca2₁)": {"mean_static_permittivity": {"r²SCAN+rVV10": 24.1, "r²SCAN": 24.9, "PBEsol": 25.5, "LDA": 24.1}, "static_permittivity_normal_to_the_film": {"r²SCAN+rVV10": 25.5, "r²SCAN": 26.3, "PBEsol": 26.5, "LDA": 24.9}, "static_permittivity_11_22_33": {"r²SCAN+rVV10": [21.0, 25.8, 25.5], "r²SCAN": [21.5, 26.9, 26.3], "PBEsol": [22.3, 27.8, 26.5], "LDA": [21.1, 26.1, 24.9]}, "mean_optical_permittivity": {"r²SCAN+rVV10": 5.03, "r²SCAN": 5.01, "PBEsol": 5.5, "LDA": 5.5}, "e33_C_per_m2": {"r²SCAN+rVV10": -1.6, "r²SCAN": -1.43, "PBEsol": -1.51, "LDA": -1.7}, "e31_C_per_m2": {"r²SCAN+rVV10": -1.58, "r²SCAN": -1.84, "PBEsol": -1.49, "LDA": -1.17}, "e32_C_per_m2": {"r²SCAN+rVV10": -1.67, "r²SCAN": -1.66, "PBEsol": -1.59, "LDA": -1.53}, "e15_C_per_m2": {"r²SCAN+rVV10": -0.21, "r²SCAN": -0.26, "PBEsol": -0.2, "LDA": -0.12}, "e24_C_per_m2": {"r²SCAN+rVV10": 0.68, "r²SCAN": 0.67, "PBEsol": 0.72, "LDA": 0.75}, "d33f_pm_per_V": {"r²SCAN+rVV10": -4.24, "r²SCAN": -3.75, "PBEsol": -4.13, "LDA": -4.51}, "C11_C22_C33_GPa": {"r²SCAN+rVV10": [378, 394, 383], "r²SCAN": [356, 393, 387], "PBEsol": [365, 380, 370], "LDA": [401, 399, 382]}, "C23_C13_C12_GPa": {"r²SCAN+rVV10": [132, 116, 151], "r²SCAN": [132, 108, 140], "PBEsol": [131, 117, 149], "LDA": [139, 134, 168]}, "C44_C55_C66_GPa": {"r²SCAN+rVV10": [90, 89, 126], "r²SCAN": [88, 82, 121], "PBEsol": [83, 83, 119], "LDA": [88, 91, 129]}, "gap_eV": {"r²SCAN+rVV10": 2.37, "r²SCAN": 2.33, "PBEsol": 2.09, "LDA": 2.15, "HSE06": 3.99}, "lattice_constants_A": {"r²SCAN+rVV10": [5.27, 5.067, 5.092], "r²SCAN": [5.286, 5.078, 5.107], "PBEsol": [5.26, 5.061, 5.084], "LDA": [5.215, 5.025, 5.043]}, "what_explains_them_in_r²SCAN+rVV10": {"angles_deg": [89.6, 90.1, 90.0], "volume_per_cation_site_A3": 33.99, "density_g_per_cm3": 8.168, "by_element": {"Ce": {"coordination": 6.7, "bond_A": 2.264, "bader_charge_e": 2.41, "mean_born_charge_e": 5.5, "shift_against_O_pm_per_MV_per_cm": 1.08, "shift_against_O_pm_per_percent_of_strain": -1.76}, "Hf": {"coordination": 6.8, "bond_A": 2.135, "bader_charge_e": 2.73, "mean_born_charge_e": 5.28, "shift_against_O_pm_per_MV_per_cm": 0.79, "shift_against_O_pm_per_percent_of_strain": -1.09}, "Zr": {"coordination": 6.7, "bond_A": 2.147, "bader_charge_e": 2.69, "mean_born_charge_e": 5.36, "shift_against_O_pm_per_MV_per_cm": 0.84, "shift_against_O_pm_per_percent_of_strain": -1.14}, "O": {"coordination": 3.4, "bond_A": 2.145, "bader_charge_e": -1.35, "mean_born_charge_e": -2.67}}, "mean_stress_in_the_plane_GPa": 0.0, "anions'_mean_polar_shift_A": 0.279, "effective_polar_frequency_per_cm": 301, "ions'_part_of_the_permittivity_33": {"linear": 20.5, "between fields of ±1 MV/cm": 20.5}, "with_the_ions_clamped": {"e33_C_per_m2": 0.64, "C33_GPa": 430}, "ions'_part_of_e33_C_per_m2": {"linear": -2.24, "between strains of ±0.5%": -2.24}}}, "tetragonal (P4₂/nmc)": {"orientation": "It has its fourfold axis in the film's plane.", "mean_static_permittivity": {"r²SCAN+rVV10": 66.3, "PBEsol": 71.9, "LDA": 52.7}, "static_permittivity_normal_to_the_film": {"r²SCAN+rVV10": 90.6, "PBEsol": 97.4, "LDA": 67.2}, "static_permittivity's_principal_values": {"r²SCAN+rVV10": [18.8, 82.8, 97.5], "PBEsol": [20.1, 90.7, 104.9], "LDA": [20.2, 65.8, 71.9]}, "mean_optical_permittivity": {"r²SCAN+rVV10": 5.05, "PBEsol": 5.53, "LDA": 5.54}, "gap_eV": {"r²SCAN+rVV10": 2.73, "PBEsol": 2.43, "LDA": 2.49, "HSE06": 4.24}, "lattice_constants_A": {"r²SCAN+rVV10": [5.27, 5.067, 5.086], "PBEsol": [5.26, 5.061, 5.076], "LDA": [5.215, 5.025, 5.031]}, "share_of_Hf_and_Zr_with_eight_bonds_of_those_that_vacancies_allow": {"r²SCAN+rVV10": 1.0, "PBEsol": 1.0, "LDA": 1.0}, "no_value": {"r²SCAN": "It relaxed to a structure nearer to the monoclinic phase. It ended 0.09 Å rms from the pure monoclinic phase, with 0 atoms over 0.7 Å from its sites, and 12% of the way to the tetragonal phase."}, "what_explains_them_in_r²SCAN+rVV10": {"angles_deg": [89.9, 89.9, 90.0], "volume_per_cation_site_A3": 33.95, "density_g_per_cm3": 8.177, "by_element": {"Ce": {"coordination": 7.5, "bond_A": 2.293, "bader_charge_e": 2.42, "mean_born_charge_e": 5.38, "shift_against_O_pm_per_MV_per_cm": 2.24}, "Hf": {"coordination": 6.3, "bond_A": 2.134, "bader_charge_e": 2.73, "mean_born_charge_e": 5.33, "shift_against_O_pm_per_MV_per_cm": 3.86}, "Zr": {"coordination": 6.5, "bond_A": 2.15, "bader_charge_e": 2.7, "mean_born_charge_e": 5.41, "shift_against_O_pm_per_MV_per_cm": 3.29}, "O": {"coordination": 3.2, "bond_A": 2.15, "bader_charge_e": -1.35, "mean_born_charge_e": -2.69}}, "mean_stress_in_the_plane_GPa": 1.1, "anions'_mean_tetragonal_shift_along_a_b_c_A": [0.28, 0.0, 0.03], "effective_polar_frequency_per_cm": 168, "ions'_part_of_the_permittivity_33": {"linear": 85.4, "between fields of ±1 MV/cm": 83.6}}}, "monoclinic (P2₁/c)": {"orientation": "It has its long axis (when stress-free) along the film's normal and its twofold axis in the film's plane.", "mean_static_permittivity": {"r²SCAN+rVV10": 19.4, "r²SCAN": 19.8, "PBEsol": 20.3, "LDA": 19.3}, "static_permittivity_normal_to_the_film": {"r²SCAN+rVV10": 16.4, "r²SCAN": 16.8, "PBEsol": 17.1, "LDA": 16.2}, "static_permittivity's_principal_values": {"r²SCAN+rVV10": [16.1, 20.6, 21.6], "r²SCAN": [16.5, 21.2, 21.9], "PBEsol": [16.8, 21.5, 22.6], "LDA": [15.9, 20.3, 21.6]}, "mean_optical_permittivity": {"r²SCAN+rVV10": 4.89, "r²SCAN": 4.85, "PBEsol": 5.3, "LDA": 5.31}, "gap_eV": {"r²SCAN+rVV10": 2.55, "r²SCAN": 2.49, "PBEsol": 2.26, "LDA": 2.33, "HSE06": 4.17}, "lattice_constants_A": {"r²SCAN+rVV10": [5.27, 5.067, 5.282], "r²SCAN": [5.286, 5.078, 5.317], "PBEsol": [5.26, 5.061, 5.296], "LDA": [5.215, 5.025, 5.246]}, "what_explains_them_in_r²SCAN+rVV10": {"angles_deg": [98.5, 90.0, 90.0], "volume_per_cation_site_A3": 34.88, "density_g_per_cm3": 7.959, "by_element": {"Ce": {"coordination": 6.7, "bond_A": 2.248, "bader_charge_e": 2.41, "mean_born_charge_e": 5.51, "shift_against_O_pm_per_MV_per_cm": 0.62}, "Hf": {"coordination": 6.7, "bond_A": 2.129, "bader_charge_e": 2.72, "mean_born_charge_e": 5.22, "shift_against_O_pm_per_MV_per_cm": 0.45}, "Zr": {"coordination": 6.7, "bond_A": 2.143, "bader_charge_e": 2.68, "mean_born_charge_e": 5.28, "shift_against_O_pm_per_MV_per_cm": 0.46}, "O": {"coordination": 3.4, "bond_A": 2.141, "bader_charge_e": -1.34, "mean_born_charge_e": -2.63}}, "mean_stress_in_the_plane_GPa": -0.9, "effective_polar_frequency_per_cm": 341, "ions'_part_of_the_permittivity_33": {"linear": 11.8, "between fields of ±1 MV/cm": 11.8}}}}, "r²SCAN+rVV10_structure_of_the_polar_phase": {"cell_A": [[10.541, 0.0, 0.0], [0.0, 10.133, 0.0], [-0.012, 0.065, 10.183]], "fractional_positions": {"Ce": "0.9900 0.9990 0.9943; 0.7591 0.4973 0.7450", "Hf": "0.9846 0.9897 0.5001; 0.0177 0.7580 0.2494; 0.9862 0.4902 0.4961; 0.0165 0.2614 0.7483; 0.7337 0.7596 0.4976; 0.7330 0.2544 0.4970; 0.5145 0.7599 0.7528; 0.5156 0.7580 0.2497; 0.4838 0.4919 0.0013; 0.4838 0.4894 0.5003; 0.5136 0.2551 0.7503; 0.2666 0.9904 0.2512; 0.2365 0.7553 0.0004; 0.2343 0.7575 0.4996; 0.2354 0.2622 0.0022", "Zr": "0.0174 0.7561 0.7469; 0.9863 0.4902 0.0026; 0.0158 0.2600 0.2543; 0.7616 0.9914 0.7459; 0.7663 0.9900 0.2530; 0.7341 0.7613 0.0052; 0.7656 0.4924 0.2499; 0.7326 0.2604 0.0006; 0.4834 0.9924 0.0020; 0.4836 0.9890 0.5006; 0.5150 0.2580 0.2503; 0.2652 0.9899 0.7508; 0.2667 0.4909 0.7496; 0.2669 0.4928 0.2521; 0.2345 0.2557 0.5005", "O": "0.8632 0.8549 0.8713; 0.8833 0.8530 0.6226; 0.8684 0.8534 0.3761; 0.8801 0.8503 0.1297; 0.9389 0.5912 0.8223; 0.8244 0.5924 0.5541; 0.9383 0.5868 0.3138; 0.8156 0.5879 0.0656; 0.8732 0.3472 0.8777; 0.8855 0.3514 0.6193; 0.8653 0.3554 0.3754; 0.8837 0.3571 0.1273; 0.9278 0.0909 0.8007; 0.8135 0.0841 0.5593; 0.9356 0.0880 0.3191; 0.8116 0.0936 0.0750; 0.6133 0.8981 0.8755; 0.6316 0.8878 0.6246; 0.6157 0.8911 0.3761; 0.6322 0.8952 0.1275; 0.6792 0.6699 0.8283; 0.5757 0.6487 0.5803; 0.6845 0.6616 0.3197; 0.5663 0.6585 0.0742; 0.6078 0.3873 0.8782; 0.6274 0.3827 0.6192; 0.6161 0.3935 0.3745; 0.6330 0.3952 0.1248; 0.6815 0.1598 0.8191; 0.5672 0.1527 0.5730; 0.6826 0.1591 0.3208; 0.5642 0.1603 0.0710; 0.3673 0.8533 0.8753; 0.3833 0.8517 0.6245; 0.3655 0.8537 0.3743; 0.3852 0.8552 0.1254; 0.4360 0.5890 0.8220; 0.3202 0.5897 0.5685; 0.4360 0.5908 0.3228; 0.3191 0.5901 0.0713; 0.3646 0.3541 0.8743; 0.3839 0.3534 0.6245; 0.3670 0.3557 0.3752; 0.3839 0.3561 0.1241; 0.4292 0.0901 0.8206; 0.3167 0.0881 0.5718; 0.4333 0.0883 0.3205; 0.3135 0.0905 0.0720; 0.1228 0.8843 0.8699; 0.1341 0.8926 0.6221; 0.1162 0.8933 0.3751; 0.1416 0.8866 0.1289; 0.1867 0.6558 0.8217; 0.0708 0.6557 0.5699; 0.1845 0.6593 0.3223; 0.0678 0.6607 0.0701; 0.1184 0.3921 0.8755; 0.1335 0.3919 0.6252; 0.1177 0.3935 0.3761; 0.1364 0.3983 0.1264; 0.1749 0.1517 0.8304; 0.0671 0.1574 0.5703; 0.1846 0.1578 0.3217; 0.0692 0.1725 0.0770"}}, "run_times": ["one phase's search with PET-MAD, and its r²SCAN+rVV10 relaxations in our DFT code, 6 runs (96 atoms): 213 to 394 s each on 4 vCPUs (AMD EPYC).", "one phase's r²SCAN+rVV10 relaxations in our DFT code as a clamped film, with starts and steps from PET-MAD, 3 runs (96 atoms): 215 to 499 s each on 8 vCPUs (AMD EPYC, Intel Xeon).", "r²SCAN+rVV10 relaxations and responses to fields and strains, for 3 phases, in our DFT code (96 atoms): 7,239 s on 16 vCPUs (Intel Xeon).", "the phases relaxed again in r²SCAN, in our DFT code, with steps from PET-MAD (96 atoms): 574 s on 8 vCPUs (AMD EPYC).", "r²SCAN relaxations and responses to fields and strains, for 2 phases, in our DFT code (96 atoms): 5,656 s on 16 vCPUs (Intel Xeon).", "the phases relaxed again in PBEsol, in our DFT code, with steps from PET-MAD (96 atoms): 389 s on 8 vCPUs (Intel Xeon).", "PBEsol relaxations and responses to fields and strains, for 3 phases, in our DFT code (96 atoms): 2,452 s on 16 vCPUs (Intel Xeon).", "the phases relaxed again in LDA, in our DFT code, with steps from PET-MAD (96 atoms): 323 s on 8 vCPUs (Intel Xeon).", "LDA relaxations and responses to fields and strains, for 3 phases, in our DFT code (96 atoms): 2,500 s on 16 vCPUs (AMD EPYC 9755).", "HSE06 single points in our DFT code, with a search for lower electronic states (96 atoms): 40 s on one H100."]}